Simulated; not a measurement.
{"material": "amorphous Si₀.₆Ca₀.₄O₁.₆ on GaP", "family": "amorphous insulators on silicon, germanium and other cubic channels", "design": {"channel": "GaP", "host": "Si", "guest": "Ca", "share": 0.4, "nitrogen": 0}, "what": "one periodic stack of amorphous Si₀.₆Ca₀.₄O₁.₆ and GaP(001), with two interfaces", "formula": "Ca20Ga48O92P40Si30", "method": "A stack is periodic, with two abrupt interfaces on GaP(001), and has no native oxide, interlayer, hydrogen or fixed charge. Both of the channel's faces end in Ga. The insulator has just enough extra anions to take the electrons of the faces' cut bonds. The insulator was melted and quenched between the faces by the learned potential PET-MAD, with every mass set to 25 u, under restraints that keep the channel whole, its back bonds free of anions, the anions apart and the film unpolarised. Then r²SCAN relaxed it for up to about eight steps at one k-point, with the channel's inner planes held, and lined up the two sides by the potentials at their atoms. The insulator's edges are medians over 6 cells of the glass alone, which PET-MAD quenched and r²SCAN relaxed. They are from PBE0 with 1/ε∞ of exact exchange, in one snapshot of PET-MAD's zero-point and 300 K vibrations. The channel's edges are HSE06's at r²SCAN's lattice, with the valence edge raised as spin–orbit coupling raises r²SCAN's. The code is our DFT code, but for the channel's lattice and spin–orbit shift and the glass's ε∞, which are VASP's.", "check_against_measurements": {"summary": "This method failed its check, against internal photoemission from one group on 12 channels and photoemission from seven groups on silicon. Between channels, a change in the insulator's conduction edge over the channel's valence edge was 0.68 eV off (root mean square), where 0.5 was allowed and predicting no change gives 0.70. A change of insulator was 0.69 eV off for electrons, against 0.64, and 0.87 for holes, against 0.92. Without silica, both were about twice as far off as predicting no change. Against internal photoemission, the conduction edges of insulators other than silica lay 0.5 eV too low on silicon, on average, and 0.5 eV too high on germanium. Barriers for holes were 0.7 eV too high on average, and Al₂O₃'s and HfO₂'s on silicon 0.9 to 2.3 eV too high. Nine of the alloy channels weren't compared, SiGe among them. The channel's gap, which the barrier for electrons subtracts, is unchecked, as are the density, the permittivity and the bonds.", "properties": {}}, "caveats": ["The potential feels no long-range field, and it sets where the ions near the interface end up, and so the interface's dipole. Melting eight pairs again in r²SCAN moved their mean barriers by up to 0.7 eV, and the standard errors leave that out.", "A stack has a gap if r²SCAN gives it over 0.3 eV at its one k-point. The others are averaged in, and the mean is unsound if they are the majority.", "By our own rule, a cell is partly crystallised if its cations' strongest Bragg peak is over half a perfect crystal's. Glassy ones have 0.15 to 0.4 of it, and some lie between.", "The hybrid's gaps of these glasses can miss those of real films by about 2 eV either way. Silica's is 9.9 eV against a measured 8.9 (Afanas'ev and Stesmans, 2000)."], "this_stack": {"electron_barrier_ev": 2.975, "hole_barrier_ev": 2.673, "r2scan_gap_at_one_k_point_ev": 1.663}, "mean_of_all_stacks": {"electron_barrier_ev": 2.4, "hole_barrier_ev": 3.248, "percent_with_a_gap": 100.0}, "partly_crystallised": false, "strongest_bragg_peak_of_the_cations": 0.161, "mean_atom_of_the_channel_faces": {"bonds_to_insulator_anions": 2.0, "bonds_to_insulator_cations": 0.0, "bonds_along_the_face": 0.0, "share_with_under_four_bonds": 0.062}, "largest_force_left_ev_angstrom": 0.142, "quench_ps": 13.8, "structure_from_learned_potential": {"lattice_angstrom": [[10.9, 0.0, 0.0], [0.0, 10.9, 0.0], [0.0, 0.0, 33.09]], "sites_fractional": [["Ga", 0.0269, 0.029, 0.411], ["Ga", 0.2613, 0.2412, 0.4271], ["Ga", 0.9893, 0.4678, 0.4197], ["Ga", 0.2564, 0.7521, 0.3928], ["Ga", 0.4707, 0.9572, 0.4172], ["Ga", 0.7627, 0.2666, 0.4133], ["Ga", 0.5035, 0.5224, 0.4083], ["Ga", 0.7379, 0.7243, 0.4135], ["P", 0.1364, 0.37, 0.3763], ["P", 0.3706, 0.1116, 0.3752], ["P", 0.1185, 0.8871, 0.367], ["P", 0.3848, 0.6234, 0.3597], ["P", 0.6212, 0.3764, 0.3731], ["P", 0.8759, 0.1295, 0.3714], ["P", 0.6231, 0.8662, 0.3746], ["P", 0.8774, 0.6116, 0.3751], ["Ga", 0.0069, 0.2548, 0.3316], ["Ga", 0.253, 0.0061, 0.3283], ["Ga", 0.9941, 0.7457, 0.3308], ["Ga", 0.2432, 0.4917, 0.3292], ["Ga", 0.4955, 0.2418, 0.3326], ["Ga", 0.7509, 0.0004, 0.3314], ["Ga", 0.5086, 0.7575, 0.326], ["Ga", 0.7482, 0.4992, 0.3304], ["P", 0.125, 0.125, 0.2882], ["P", 0.375, 0.375, 0.2882], ["P", 0.125, 0.625, 0.2882], ["P", 0.375, 0.875, 0.2882], ["P", 0.625, 0.125, 0.2882], ["P", 0.875, 0.375, 0.2882], ["P", 0.625, 0.625, 0.2882], ["P", 0.875, 0.875, 0.2882], ["Ga", 0.0, 0.0, 0.2471], ["Ga", 0.25, 0.25, 0.2471], ["Ga", 0.0, 0.5, 0.2471], ["Ga", 0.25, 0.75, 0.2471], ["Ga", 0.5, 0.0, 0.2471], ["Ga", 0.75, 0.25, 0.2471], ["Ga", 0.5, 0.5, 0.2471], ["Ga", 0.75, 0.75, 0.2471], ["P", 0.125, 0.375, 0.2059], ["P", 0.375, 0.125, 0.2059], ["P", 0.125, 0.875, 0.2059], ["P", 0.375, 0.625, 0.2059], ["P", 0.625, 0.375, 0.2059], ["P", 0.875, 0.125, 0.2059], ["P", 0.625, 0.875, 0.2059], ["P", 0.875, 0.625, 0.2059], ["Ga", 0.0, 0.25, 0.1647], ["Ga", 0.25, 0.0, 0.1647], ["Ga", 0.0, 0.75, 0.1647], ["Ga", 0.25, 0.5, 0.1647], ["Ga", 0.5, 0.25, 0.1647], ["Ga", 0.75, 0.0, 0.1647], ["Ga", 0.5, 0.75, 0.1647], ["Ga", 0.75, 0.5, 0.1647], ["P", 0.125, 0.125, 0.1235], ["P", 0.375, 0.375, 0.1235], ["P", 0.125, 0.625, 0.1235], ["P", 0.375, 0.875, 0.1235], ["P", 0.625, 0.125, 0.1235], ["P", 0.875, 0.375, 0.1235], ["P", 0.625, 0.625, 0.1235], ["P", 0.875, 0.875, 0.1235], ["Ga", 0.9932, 0.0048, 0.0836], ["Ga", 0.2493, 0.2525, 0.0829], ["Ga", 0.9999, 0.5046, 0.0825], ["Ga", 0.254, 0.747, 0.0832], ["Ga", 0.5053, 0.9934, 0.0822], ["Ga", 0.752, 0.2469, 0.0814], ["Ga", 0.5076, 0.4967, 0.0837], ["Ga", 0.7454, 0.7519, 0.079], ["P", 0.1331, 0.3857, 0.0414], ["P", 0.3779, 0.1218, 0.0437], ["P", 0.1249, 0.8812, 0.0462], ["P", 0.3824, 0.6186, 0.0441], ["P", 0.6289, 0.3762, 0.0402], ["P", 0.8715, 0.1185, 0.0382], ["P", 0.6215, 0.8826, 0.0341], ["P", 0.8747, 0.6221, 0.0394], ["Ga", 0.0079, 0.2522, 0.0065], ["Ga", 0.2316, 0.0182, 0.0062], ["Ga", 0.0031, 0.7586, 0.0054], ["Ga", 0.2793, 0.488, 0.9986], ["Ga", 0.4999, 0.2455, 0.003], ["Ga", 0.7137, 0.0421, 0.9898], ["Ga", 0.4772, 0.7559, 0.9996], ["Ga", 0.7921, 0.457, 0.0002], ["Si", 0.1987, 0.0273, 0.7001], ["Ca", 0.3683, 0.3627, 0.6247], ["O", 0.9618, 0.8792, 0.9703], ["O", 0.3103, 0.5809, 0.9525], ["Ca", 0.8585, 0.3206, 0.8027], ["O", 0.7695, 0.9898, 0.9401], ["Ca", 0.2957, 0.1728, 0.7822], ["O", 0.0815, 0.6922, 0.5668], ["O", 0.7677, 0.6421, 0.823], ["Si", 0.5242, 0.8685, 0.613], ["O", 0.9038, 0.3479, 0.9766], ["Si", 0.7227, 0.9361, 0.6344], ["O", 0.6519, 0.9026, 0.5875], ["O", 0.5513, 0.4565, 0.5043], ["O", 0.6968, 0.6391, 0.5232], ["O", 0.7599, 0.0731, 0.6366], ["Ca", 0.998, 0.2034, 0.4813], ["O", 0.2857, 0.4853, 0.8661], ["O", 0.7795, 0.7459, 0.9511], ["Si", 0.1594, 0.4215, 0.8777], ["O", 0.7568, 0.4236, 0.8562], ["Ca", 0.4373, 0.5914, 0.8963], ["O", 0.0368, 0.5041, 0.8823], ["O", 0.421, 0.1673, 0.6378], ["O", 0.1505, 0.4797, 0.537], ["Ca", 0.711, 0.2619, 0.6229], ["Ca", 0.8457, 0.4419, 0.6953], ["Si", 0.1227, 0.1609, 0.5748], ["O", 0.2092, 0.76, 0.9091], ["Si", 0.3308, 0.0643, 0.6204], ["O", 0.2618, 0.1116, 0.5797], ["O", 0.3282, 0.8197, 0.9767], ["Si", 0.3051, 0.0932, 0.8811], ["Si", 0.9059, 0.8719, 0.4803], ["O", 0.1098, 0.2587, 0.6119], ["Ca", 0.3464, 0.5755, 0.8065], ["O", 0.5913, 0.8932, 0.6566], ["Si", 0.2535, 0.2467, 0.9492], ["O", 0.7841, 0.8137, 0.4583], ["O", 0.7192, 0.6097, 0.6605], ["O", 0.3759, 0.1717, 0.848], ["Ca", 0.5197, 0.3065, 0.8236], ["O", 0.1861, 0.3219, 0.7428], ["O", 0.0195, 0.0623, 0.5689], ["O", 0.9409, 0.302, 0.7418], ["O", 0.1346, 0.1294, 0.4376], ["O", 0.0877, 0.1323, 0.7054], ["Si", 0.076, 0.1771, 0.8467], ["O", 0.3678, 0.8091, 0.4361], ["O", 0.1464, 0.8992, 0.7182], ["Si", 0.5941, 0.5935, 0.4921], ["Si", 0.6361, 0.0881, 0.7857], ["Ca", 0.6538, 0.8596, 0.5178], ["O", 0.7395, 0.7719, 0.7578], ["O", 0.7648, 0.5265, 0.7526], ["O", 0.6567, 0.6295, 0.8907], ["O", 0.34, 0.1466, 0.9272], ["O", 0.1109, 0.4931, 0.6148], ["Si", 0.5052, 0.3462, 0.5349], ["Ca", 0.0661, 0.9125, 0.7812], ["O", 0.1464, 0.6525, 0.4184], ["Si", 0.3808, 0.6465, 0.6236], ["O", 0.3538, 0.3523, 0.5385], ["Si", 0.536, 0.1665, 0.4698], ["O", 0.3831, 0.3749, 0.6972], ["O", 0.1025, 0.1074, 0.8049], ["O", 0.4917, 0.7295, 0.6006], ["O", 0.3285, 0.9479, 0.8782], ["Ca", 0.5689, 0.5097, 0.6984], ["O", 0.5134, 0.1521, 0.7711], ["O", 0.2969, 0.7167, 0.6541], ["O", 0.6711, 0.1914, 0.4516], ["O", 0.6068, 0.1588, 0.9737], ["O", 0.4219, 0.2388, 0.45], ["O", 0.8327, 0.8382, 0.6427], ["Si", 0.8154, 0.6483, 0.7744], ["O", 0.6411, 0.9535, 0.8114], ["O", 0.1227, 0.6702, 0.9806], ["O", 0.5633, 0.3688, 0.579], ["O", 0.6551, 0.3371, 0.6814], ["O", 0.7045, 0.1857, 0.8151], ["O", 0.2692, 0.5587, 0.74], ["O", 0.4682, 0.5369, 0.6393], ["Ca", 0.8063, 0.0252, 0.86], ["O", 0.8402, 0.655, 0.5955], ["Ca", 0.9811, 0.7029, 0.8501], ["O", 0.9339, 0.1967, 0.8606], ["O", 0.5186, 0.0141, 0.468], ["Si", 0.7517, 0.9047, 0.7788], ["O", 0.7408, 0.5074, 0.95], ["O", 0.5513, 0.6682, 0.9581], ["O", 0.2013, 0.3488, 0.4697], ["O", 0.3931, 0.5566, 0.4487], ["O", 0.1556, 0.8153, 0.8342], ["O", 0.0124, 0.5505, 0.4707], ["O", 0.8957, 0.8548, 0.89], ["Ca", 0.499, 0.1898, 0.7018], ["Si", 0.0321, 0.374, 0.63], ["Si", 0.0649, 0.2737, 0.7181], ["O", 0.3517, 0.3307, 0.9773], ["O", 0.8877, 0.3745, 0.6234], ["Si", 0.3056, 0.4151, 0.7366], ["O", 0.4885, 0.7064, 0.4985], ["O", 0.5429, 0.5167, 0.8348], ["O", 0.1553, 0.1104, 0.8823], ["O", 0.5437, 0.2119, 0.5175], ["Si", 0.681, 0.5486, 0.8487], ["O", 0.0584, 0.3679, 0.6787], ["O", 0.3852, 0.3822, 0.7774], ["Ca", 0.6429, 0.5683, 0.5965], ["O", 0.94, 0.0034, 0.4609], ["O", 0.1298, 0.3181, 0.8425], ["O", 0.89, 0.343, 0.4411], ["O", 0.8755, 0.9201, 0.8042], ["Si", 0.3687, 0.6899, 0.4683], ["O", 0.1575, 0.1628, 0.9788], ["O", 0.3187, 0.0792, 0.7222], ["Si", 0.1072, 0.6644, 0.4646], ["Si", 0.2676, 0.8157, 0.8659], ["Ca", 0.9056, 0.6318, 0.5328], ["Si", 0.6849, 0.6405, 0.9387], ["Si", 0.1602, 0.5728, 0.5759], ["O", 0.2356, 0.6848, 0.4904], ["O", 0.1736, 0.3419, 0.9224], ["O", 0.8652, 0.8658, 0.5273], ["Si", 0.8571, 0.8679, 0.9361], ["O", 0.1295, 0.2461, 0.5334], ["O", 0.7213, 0.0249, 0.7492], ["O", 0.2254, 0.0148, 0.651], ["O", 0.3771, 0.728, 0.852], ["O", 0.9599, 0.6751, 0.7791], ["Si", 0.8416, 0.6801, 0.6443], ["O", 0.4078, 0.9483, 0.6026], ["O", 0.6337, 0.6032, 0.4431], ["O", 0.3063, 0.5865, 0.585], ["Ca", 0.9842, 0.8711, 0.5856], ["Si", 0.2389, 0.7145, 0.9543], ["Ca", 0.8868, 0.3774, 0.9071], ["O", 0.9569, 0.6431, 0.6714], ["Si", 0.2181, 0.3604, 0.5174], ["Ca", 0.1461, 0.6928, 0.699], ["O", 0.0254, 0.7838, 0.4765]]}, "structure_after_r2scan": {"lattice_angstrom": [[10.9, 0.0, 0.0], [0.0, 10.9, 0.0], [0.0, 0.0, 33.09]], "sites_fractional": [["Ga", 0.0248, 0.0264, 0.4099], ["Ga", 0.2619, 0.2373, 0.4253], ["Ga", 0.9893, 0.4684, 0.4196], ["Ga", 0.2552, 0.7504, 0.3925], ["Ga", 0.4706, 0.9555, 0.4167], ["Ga", 0.7645, 0.2645, 0.4128], ["Ga", 0.5026, 0.5211, 0.4082], ["Ga", 0.7373, 0.7232, 0.4133], ["P", 0.1368, 0.37, 0.3762], ["P", 0.3724, 0.1096, 0.3744], ["P", 0.1183, 0.8853, 0.3664], ["P", 0.3846, 0.6222, 0.3594], ["P", 0.6213, 0.3755, 0.3732], ["P", 0.8756, 0.1284, 0.3704], ["P", 0.6233, 0.8655, 0.3742], ["P", 0.8768, 0.6107, 0.3748], ["Ga", 0.0069, 0.2545, 0.3315], ["Ga", 0.2526, 0.005, 0.328], ["Ga", 0.9935, 0.7443, 0.3306], ["Ga", 0.2426, 0.4911, 0.329], ["Ga", 0.4961, 0.2416, 0.3324], ["Ga", 0.7501, 0.9994, 0.3312], ["Ga", 0.5082, 0.7571, 0.3261], ["Ga", 0.7472, 0.4985, 0.3304], ["P", 0.125, 0.125, 0.2882], ["P", 0.375, 0.375, 0.2882], ["P", 0.125, 0.625, 0.2882], ["P", 0.375, 0.875, 0.2882], ["P", 0.625, 0.125, 0.2882], ["P", 0.875, 0.375, 0.2882], ["P", 0.625, 0.625, 0.2882], ["P", 0.875, 0.875, 0.2882], ["Ga", 0.0, 0.0, 0.2471], ["Ga", 0.25, 0.25, 0.2471], ["Ga", 0.0, 0.5, 0.2471], ["Ga", 0.25, 0.75, 0.2471], ["Ga", 0.5, 0.0, 0.2471], ["Ga", 0.75, 0.25, 0.2471], ["Ga", 0.5, 0.5, 0.2471], ["Ga", 0.75, 0.75, 0.2471], ["P", 0.125, 0.375, 0.2059], ["P", 0.375, 0.125, 0.2059], ["P", 0.125, 0.875, 0.2059], ["P", 0.375, 0.625, 0.2059], ["P", 0.625, 0.375, 0.2059], ["P", 0.875, 0.125, 0.2059], ["P", 0.625, 0.875, 0.2059], ["P", 0.875, 0.625, 0.2059], ["Ga", 0.0, 0.25, 0.1647], ["Ga", 0.25, 0.0, 0.1647], ["Ga", 0.0, 0.75, 0.1647], ["Ga", 0.25, 0.5, 0.1647], ["Ga", 0.5, 0.25, 0.1647], ["Ga", 0.75, 0.0, 0.1647], ["Ga", 0.5, 0.75, 0.1647], ["Ga", 0.75, 0.5, 0.1647], ["P", 0.125, 0.125, 0.1235], ["P", 0.375, 0.375, 0.1235], ["P", 0.125, 0.625, 0.1235], ["P", 0.375, 0.875, 0.1235], ["P", 0.625, 0.125, 0.1235], ["P", 0.875, 0.375, 0.1235], ["P", 0.625, 0.625, 0.1235], ["P", 0.875, 0.875, 0.1235], ["Ga", 0.9924, 0.0049, 0.0834], ["Ga", 0.2481, 0.2532, 0.083], ["Ga", 0.9987, 0.5052, 0.0826], ["Ga", 0.2536, 0.7473, 0.0831], ["Ga", 0.5041, 0.9935, 0.082], ["Ga", 0.7506, 0.2474, 0.0812], ["Ga", 0.5066, 0.4973, 0.0832], ["Ga", 0.7443, 0.7523, 0.079], ["P", 0.1303, 0.385, 0.0417], ["P", 0.3751, 0.122, 0.0438], ["P", 0.1232, 0.8804, 0.0457], ["P", 0.3791, 0.6172, 0.0435], ["P", 0.6276, 0.3758, 0.0393], ["P", 0.8677, 0.1172, 0.0379], ["P", 0.6188, 0.8805, 0.0335], ["P", 0.8723, 0.6214, 0.0391], ["Ga", 0.0024, 0.2528, 0.0066], ["Ga", 0.2263, 0.0211, 0.0064], ["Ga", 0.0035, 0.7551, 0.0049], ["Ga", 0.2721, 0.4894, 0.9979], ["Ga", 0.4977, 0.2434, 0.0026], ["Ga", 0.7104, 0.0399, 0.9897], ["Ga", 0.4741, 0.7528, 0.9986], ["Ga", 0.7904, 0.4568, 0.9989], ["Si", 0.1852, 0.0433, 0.7042], ["Ca", 0.3709, 0.3746, 0.6266], ["O", 0.9681, 0.871, 0.9673], ["O", 0.3065, 0.5756, 0.9501], ["Ca", 0.837, 0.303, 0.8034], ["O", 0.7716, 0.9884, 0.9404], ["Ca", 0.258, 0.1946, 0.7865], ["O", 0.077, 0.6858, 0.5652], ["O", 0.7494, 0.6667, 0.8204], ["Si", 0.4924, 0.8808, 0.6073], ["O", 0.9024, 0.3489, 0.9755], ["Si", 0.6976, 0.937, 0.6278], ["O", 0.6237, 0.9029, 0.5817], ["O", 0.5535, 0.4547, 0.5037], ["O", 0.6944, 0.6408, 0.5224], ["O", 0.7381, 0.0732, 0.6286], ["Ca", 0.0091, 0.2043, 0.4796], ["O", 0.2975, 0.4626, 0.8644], ["O", 0.7762, 0.746, 0.9515], ["Si", 0.1641, 0.4153, 0.878], ["O", 0.776, 0.4487, 0.8521], ["Ca", 0.4385, 0.5871, 0.8964], ["O", 0.0502, 0.5091, 0.8819], ["O", 0.4375, 0.1784, 0.6459], ["O", 0.1602, 0.4835, 0.5328], ["Ca", 0.6643, 0.2555, 0.6305], ["Ca", 0.8178, 0.4507, 0.696], ["Si", 0.1161, 0.1647, 0.5781], ["O", 0.1894, 0.7575, 0.9107], ["Si", 0.3316, 0.0916, 0.6277], ["O", 0.2519, 0.1871, 0.5992], ["O", 0.3267, 0.8127, 0.9747], ["Si", 0.2808, 0.0869, 0.884], ["Si", 0.9053, 0.875, 0.4797], ["O", 0.0119, 0.2321, 0.6051], ["Ca", 0.334, 0.5867, 0.8064], ["O", 0.5662, 0.8952, 0.6504], ["Si", 0.2472, 0.2445, 0.9512], ["O", 0.7839, 0.8157, 0.4572], ["O", 0.7154, 0.6189, 0.6599], ["O", 0.3441, 0.1727, 0.8516], ["Ca", 0.4748, 0.3204, 0.83], ["O", 0.1548, 0.3427, 0.7394], ["O", 0.0804, 0.0294, 0.5676], ["O", 0.9151, 0.31, 0.7405], ["O", 0.1375, 0.1232, 0.4347], ["O", 0.0681, 0.1422, 0.7045], ["Si", 0.0556, 0.1738, 0.8501], ["O", 0.3693, 0.807, 0.4347], ["O", 0.1343, 0.915, 0.7218], ["Si", 0.5929, 0.5929, 0.4917], ["Si", 0.5999, 0.1055, 0.7941], ["Ca", 0.649, 0.8618, 0.5146], ["O", 0.72, 0.8063, 0.7568], ["O", 0.7418, 0.5648, 0.7477], ["O", 0.6556, 0.6341, 0.89], ["O", 0.3231, 0.1344, 0.93], ["O", 0.0583, 0.4668, 0.6026], ["Si", 0.504, 0.3444, 0.5338], ["Ca", 0.0414, 0.9117, 0.7836], ["O", 0.1434, 0.6515, 0.4176], ["Si", 0.3635, 0.6532, 0.6249], ["O", 0.3547, 0.3476, 0.5343], ["Si", 0.536, 0.1652, 0.4688], ["O", 0.3551, 0.4024, 0.6963], ["O", 0.0764, 0.1077, 0.8076], ["O", 0.4418, 0.7478, 0.5946], ["O", 0.3089, 0.9437, 0.8788], ["Ca", 0.5557, 0.5414, 0.6996], ["O", 0.4772, 0.169, 0.78], ["O", 0.2868, 0.7222, 0.6577], ["O", 0.67, 0.1869, 0.4496], ["O", 0.6018, 0.1543, 0.9727], ["O", 0.4219, 0.2371, 0.4487], ["O", 0.8112, 0.8456, 0.6377], ["Si", 0.795, 0.6802, 0.772], ["O", 0.6153, 0.9657, 0.8151], ["O", 0.1252, 0.6598, 0.9832], ["O", 0.5514, 0.3679, 0.5793], ["O", 0.6258, 0.3568, 0.688], ["O", 0.6681, 0.1994, 0.8248], ["O", 0.2436, 0.5774, 0.7429], ["O", 0.4702, 0.557, 0.6374], ["Ca", 0.7822, 0.028, 0.8653], ["O", 0.835, 0.6595, 0.5939], ["Ca", 0.97, 0.6951, 0.8501], ["O", 0.9145, 0.2006, 0.8635], ["O", 0.5177, 0.0125, 0.4674], ["Si", 0.7269, 0.9349, 0.7804], ["O", 0.7405, 0.5071, 0.9483], ["O", 0.5489, 0.6636, 0.9575], ["O", 0.1929, 0.3363, 0.4691], ["O", 0.3896, 0.555, 0.448], ["O", 0.1422, 0.806, 0.8345], ["O", 0.0097, 0.5521, 0.4702], ["O", 0.8859, 0.8515, 0.8884], ["Ca", 0.4732, 0.2234, 0.7125], ["Si", 0.9761, 0.3632, 0.6251], ["Si", 0.0372, 0.2837, 0.7151], ["O", 0.3482, 0.3278, 0.9774], ["O", 0.8312, 0.3865, 0.6246], ["Si", 0.2764, 0.4341, 0.7362], ["O", 0.4866, 0.7048, 0.4974], ["O", 0.5428, 0.5196, 0.8344], ["O", 0.1305, 0.1025, 0.8859], ["O", 0.5471, 0.2118, 0.5162], ["Si", 0.6806, 0.5605, 0.8464], ["O", 0.0223, 0.3635, 0.6727], ["O", 0.3559, 0.3931, 0.7765], ["Ca", 0.6503, 0.5565, 0.5972], ["O", 0.9393, 0.0061, 0.4601], ["O", 0.1193, 0.311, 0.8447], ["O", 0.8933, 0.3401, 0.4398], ["O", 0.8512, 0.9563, 0.8046], ["Si", 0.367, 0.6889, 0.4675], ["O", 0.1481, 0.1661, 0.9807], ["O", 0.2962, 0.1059, 0.728], ["Si", 0.1052, 0.6657, 0.4641], ["Si", 0.2499, 0.8103, 0.8678], ["Ca", 0.8997, 0.6376, 0.5312], ["Si", 0.6829, 0.6407, 0.9381], ["Si", 0.1412, 0.5587, 0.5752], ["O", 0.234, 0.6888, 0.489], ["O", 0.1715, 0.339, 0.9229], ["O", 0.864, 0.8694, 0.5265], ["Si", 0.8568, 0.8646, 0.9354], ["O", 0.129, 0.2471, 0.536], ["O", 0.6849, 0.0598, 0.7545], ["O", 0.2322, 0.0266, 0.6569], ["O", 0.3621, 0.7231, 0.8556], ["O", 0.9399, 0.708, 0.7773], ["Si", 0.8339, 0.6913, 0.6421], ["O", 0.3911, 0.9844, 0.5991], ["O", 0.6323, 0.6025, 0.4425], ["O", 0.2769, 0.5625, 0.5961], ["Ca", 0.9864, 0.8648, 0.5861], ["Si", 0.2344, 0.7086, 0.9541], ["Ca", 0.8896, 0.3868, 0.9058], ["O", 0.9564, 0.6696, 0.6673], ["Si", 0.2171, 0.3564, 0.5164], ["Ca", 0.1325, 0.713, 0.7011], ["O", 0.0235, 0.7859, 0.4747]]}, "definitions": "The barrier for holes is the channel's valence edge less the insulator's, and that for electrons is the insulator's conduction edge less the channel's. By our own rule, the glass's valence edge passes over one filled level for every 20 anions, which in oxides usually puts it 0.2 to 0.7 eV under the highest, and with nitrogen can put it further. Its conduction edge passes over up to as many empty levels that are spread over fewer than ten atoms.", "run_times": ["r²SCAN and HSE06 on the channel's crystal in our DFT code (8 atoms): 15 s on 16 vCPUs (AMD EPYC).", "melt, quench and vibrations of the glass with PET-MAD, 6 runs (117 atoms): 1,856 to 2,880 s each on 4 vCPUs (AMD EPYC).", "r²SCAN relaxation of the glass in our DFT code, 6 runs (117 atoms): 149 to 402 s each on 16 vCPUs (AMD EPYC).", "levels of the glass in our DFT code, once with HSE06 and twice with dielectric-dependent PBE0, 6 runs (117 atoms): 276 to 575 s each on 16 vCPUs (AMD EPYC).", "melt and quench of the insulator on the channel with PET-MAD, 10 runs (230 atoms): 533 to 1,181 s each on 16 vCPUs (AMD EPYC, Intel Xeon).", "r²SCAN relaxation of the stack in our DFT code, 10 runs (230 atoms): 179 to 466 s each on 16 vCPUs (Intel Xeon)."]}